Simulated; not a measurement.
{"formula": "CuHgSeBr", "space_group": "Pmma", "property": "point defect", "of": {"defect": "Hg on Cu's site"}, "method": {"name": "DD-RSH-CAM supercell at one k-point, with the atoms held where r²SCAN+rVV10 left them after a search in PBEsol, and corrected for its size", "program": "VASP 6.6.1, with our DFT code for the band gap and the permittivities, and pydefect 0.10.1 for the correction"}, "notes": ["Charges from +1 to −1 were calculated, in a supercell of 48 atoms whose images lie 9.6 Å apart. There, at one mean-value k-point, away from Γ, VASP relaxed twelve defect structures with PBEsol, and then, with r²SCAN+rVV10, the best at each charge that the defect held. A relaxation stops, often at its first step in the second functional, once it is predicted to gain under 4 meV more in the first or 8 meV in the second, and that gain is counted. One that runs out of steps may have up to 50 meV left. The size correction (after Kumagai and Oba) uses a static permittivity of 9.1 to 13.5 by axis.", "VASP then ran DD-RSH-CAM on two of the defect's structures and on the perfect cell, with the atoms held. Those are the states that were stable in r²SCAN or might become so, and the hybrid hasn't tested any other charge. The valence-band top is the perfect cell's highest level, moved by r²SCAN's step from its k-point to the true top, and the gap of 2.5 eV is DD-RSH-CAM's by our DFT code. These values leave out spin–orbit coupling, which hardly changes the ground state's gap. DD-RSH-CAM's share of exact exchange falls from 100% at short range to 14% at long range, which is the inverse of the crystal's electronic permittivity, and is half way between at 0.4 Å. In our tests DD-RSH-CAM gives Cu₂O its measured gap, but makes those of CuCl, CuBr and CuI 0.5 to 0.8 eV too wide.", "Only the nearest neighbours are listed, so longer bonds may be left out.", "The remaining notes are on the crystal's structure and ground state.", "r²SCAN binds monovalent Cu in halides too weakly against divalent Cu and the metal, by 0.3 to 0.5 eV for each Cu atom in our tests against measurement. So it makes the real CuCl, CuBr and CuI unstable, and halides with less Cu too stable.", "r²SCAN+rVV10 puts Cu's and Ag's filled d levels too high, so such a compound's gap is typically 0.6 to 1.1 eV too narrow, and can close."], "caution": "Some of these results are doubtful; see the notes after them.", "structure": {"cell": {"a": 9.883, "b": 4.264, "c": 9.631}, "sites": [["Cu", "4i", 0.1109, 0, 0.279], ["Hg", "2b", 0, 0.5, 0], ["Hg", "2f", 0.25, 0.5, 0.7152], ["Se", "4j", -0.004, 0.5, 0.7399], ["Br", "2e", 0.25, 0, 0.0486], ["Br", "2e", 0.25, 0, 0.4878]], "relaxed_in": "r²SCAN+rVV10", "starting_structure": "a measured one from the Crystallography Open Database"}, "values": {"host_band_gap_eV": 2.55, "stable_charges": null, "transition_levels": [{"charges": "+1/-1", "above_valence_band_eV": null, "below_conduction_band_eV": null}]}, "ground_state": {"method": "r²SCAN+rVV10", "program": "our DFT code", "energy_above_hull_meV_per_atom": 23, "magnetic_order": "none"}, "notes_on_the_results": {"notes": ["As the Fermi level rises through the gap, the defect's charge seems to go from +1 to −1. (+1/−1) isn't settled: at a charge of 0, the search for a trapped electron found only one that has at most a quarter of its orbital on any one atom, and whose depth this method can't give. Whatever that state's energy, the charges +1 and −1 cross 1.88 eV above the valence-band top and 0.66 eV below the conduction-band bottom, so the donor level is at least that deep. The charge of −1 may not be stable at all, since the state at a charge of 0 may lie lower.", "Counting from the valence-band top, the study from r²SCAN+rVV10's energies, in HSE06's gap of 1.8 eV, has (+1/−1) unsettled at 1.23 eV.", "At a charge of +1, it has 2 Se at 2.57 Å and 1 Br at 2.75 Å, where Cu had 2 Se at 2.39 Å, 2 Br at 2.44 to 2.61 Å and 1 Cu at 2.75 Å (of which 1 Cu is now 3.27 Å away and 1 Br is now 3.27 Å away), and lies 0.7 Å off the site. At a charge of −1, it has 1 Cu at 2.63 Å, 2 Se at 2.70 to 2.97 Å and 2 Br at 2.98 to 3.05 Å, where Cu had 2 Se at 2.39 Å, 2 Br at 2.44 to 2.61 Å and 1 Cu at 2.75 Å (of which 1 Se is now 3.30 Å away), and lies 1.3 Å off the site, and one Br atom has moved 1.0 Å away from the defect's site.", "At a charge of +1, DD-RSH-CAM leaves a force of 0.9 eV/Å, net of any in the perfect cell, on an atom, so that state might gain up to some tenths of an eV by relaxing."], "on_the_method": {"known_error": "This sort of defect wasn't checked systematically, but donors' levels deeper than 0.1 eV were 0.4 eV from measured ones on average, and anion vacancies' 0.2 eV."}}, "run_times": {"this_property": ["Our DFT code, r²SCAN DFPT permittivity and Born charges with their ground state (16 atoms, 72 k-points, further k-points of its own for the field's response): 1.7 min on 16 vCPUs (AMD EPYC).", "Our DFT code, RPA@r²SCAN dielectric matrix at one q-point with its ground state (16 atoms, 2 k-points, 1,693 empty bands, 150 eV screening cutoff): 69 s on 16 vCPUs (AMD EPYC).", "Our DFT code, DD-RSH-CAM single point (16 atoms, 63 k-points): 2.7 min on 32 vCPUs (AMD EPYC).", "Our DFT code, DD-RSH-CAM's screened stand-in single point with band energies (16 atoms, 63 k-points, bands at 1 k-point): 2.7 min on 32 vCPUs (Intel Xeon).", "Our DFT code, r²SCAN single point, 2 runs (16 atoms): 16 s (24 k-points) and 31 s (108 k-points) on 4 vCPUs (AMD EPYC).", "Our DFT code, r²SCAN single point with band energies (16 atoms, 72 k-points, bands at 81 k-points): 34 s on 16 vCPUs (AMD EPYC).", "Our DFT code, r²SCAN single point with band energies (16 atoms, 72 k-points, bands at 4 k-points): 26 s on 4 vCPUs (AMD EPYC).", "Our DFT code, HSE06 single point with band energies (16 atoms, 63 k-points, bands at 2 k-points): 2.1 min on 32 vCPUs (AMD EPYC).", "Our DFT code, r²SCAN single point with band energies (16 atoms, 63 k-points, bands at 4 k-points): 15 s on 4 vCPUs (AMD EPYC).", "Our DFT code, r²SCAN DFPT Γ-point phonons, permittivity and Born charges with their ground state (16 atoms, 72 k-points, further k-points of its own for the field's response): 3.1 min on 16 vCPUs (AMD EPYC).", "pydefect, finite-size charge corrections, 17 runs: 2 to 4 s each on 4 vCPUs, summing to 41 s.", "Its runs, timed or not, include those on the perfect crystal, and the semilocal search for the defect's structures."]}}